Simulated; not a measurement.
{"formula": "Ce5Nb2O12", "space_group": "C2/m", "property": "effective masses", "method": {"name": "r²SCAN+U without spin–orbit coupling or phonons, as the bare bands' conductivity masses, averaged over each edge's carriers at 300 K", "program": "The DFT code and BoltzTraP2 26.3.1"}, "notes": ["A carrier's mass is the harmonic mean over directions.", "The distance to the next band is the least at one k-point, among the states within 0.1 eV of the edge.", "The moments are held in their order, which a real crystal may have lost at 300 K. Another order, even of nearly the same energy, can halve or double a heavy mass.", "Values are capped at 50 mₑ. A heavier mass is only rough, and the interpolation's noise can make it far too light.", "These masses can depend strongly on the U, and with the same U two codes differed by a quarter in one of our tests. Real carriers in such a crystal may hop as small polarons, which are left out.", "The remaining notes are on the crystal's structure and ground state.", "In our tests on UO₂, CeO₂ and CeF₃, the gap in r²SCAN+U was about 1 to 3 eV too narrow (against the measured gaps in Chen and Kaltsoyannis, J. Phys. Chem. C 126, 11426, 2022; Lukens et al., Chemical Science, 2023; and Itoh et al., Journal of Luminescence, 2009).", "r²SCAN+U can choose the wrong magnetic order, or give one to a crystal that really has none."], "caution": "Some of these results are doubtful; see the notes after them.", "values": {"electron_mass_mₑ": 4.5, "electron_masses_by_direction_mₑ": {"along c": 2.7, "along b": 3.4, "normal to the bc plane": "over 50"}, "electron_density_of_states_mass_mₑ": 4.2, "effective_density_of_conduction_states_at_300_K_per_cm3": 2.2e+20, "distance_to_the_next_conduction_band_of_its_spin_eV": 0.37, "hole_mass_mₑ": "over 50", "hole_masses_by_direction_mₑ": {"along b": 39, "at 5° from [101]": "over 50", "at 23° from c": "over 50"}, "hole_density_of_states_mass_mₑ": 25, "effective_density_of_valence_states_at_300_K_per_cm3": 3.2e+21, "distance_to_the_next_valence_band_of_its_spin_eV": 0.0}, "structure": {"cell": {"a": 12.819, "b": 6.078, "c": 7.768, "beta": 107.63}, "sites": [["Ce", "2a", 0, 0, 0], ["Ce", "4i", 0.3086, 0, 0.1403], ["Ce", "4i", 0.3101, 0, 0.671], ["Nb", "4h", 0, 0.231, 0.5], ["O", "4i", -0.0012, 0, 0.3103], ["O", "4i", 0.4994, 0, 0.6755], ["O", "8j", 0.1559, 0.2507, 0.0773], ["O", "8j", 0.1593, 0.2621, 0.5789]], "relaxed_in": "r²SCAN+U (U = 1 eV on Ce)", "starting_structure": "a calculated one from the Alexandria database"}, "ground_state": {"method": "r²SCAN+U", "program": "dft", "energy_above_hull_meV_per_atom": 14, "magnetic_order": "antiferromagnetic", "kind_of_order_is_decided_in_this_method": false}, "notes_on_the_results": {"notes": ["Electrons: 2.69 mₑ along c, 3.35 along b and 320 normal to the bc plane, with a harmonic mean of 4.46. Their density-of-states mass, with all bands and valleys, is 4.22 mₑ. At the edge's own wavevector, the next band of its spin lies 0.54 eV higher. Among the states within 0.1 eV of the edge, that vertical distance falls to about 0.37 eV.", "Holes: 38.9 mₑ along b, 180 at 5° from [101] and 780 at 23° from c, with a harmonic mean of 92. Their density-of-states mass, with all bands and valleys, is 25.1 mₑ. At the edge's own wavevector, the next band of its spin lies 0.01 eV lower. Among the states within 0.1 eV of the edge, that vertical distance falls to zero.", "The gap of these bands, 0.18 eV, is well under HSE06's, 1.20, but HSE06 can overstate the gaps of such compounds, so either may be the nearer.", "The real crystal may be a metal, without these band edges.", "The conduction band may be cerium's 4f, which r²SCAN misplaces.", "The magnetic cell is twice as large as the crystal's primitive cell. That folds the bands, so the next band can be the same one, brought from another wavevector.", "The remaining notes are on the crystal's structure and ground state.", "The magnetic order is undecided, since the lowest states are too close to rank with confidence."], "on_the_method": {"known_error": "We have no test on magnets or on bands as narrow as its electrons' and holes', whose masses depend strongly on the functional and the U, and whose real carriers often hop as small polarons."}}, "run_times": {"this_property": ["r²SCAN+U single point with band energies, 5 runs (38 atoms, 72 k-points, spin-polarised): from 7.8 min (bands at 36 k-points) to 14 min (bands at 320 k-points) on 16 vCPUs (AMD EPYC), summing to 57 min.", "BoltzTraP2, band interpolation and Boltzmann transport (38 atoms, 14 bands, 153 irreducible k-points): 4 s on 4 vCPUs (Intel Xeon).", "Together these used 15 vCPU-hours."]}}